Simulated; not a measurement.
{"formula": "Th(C2O4)2·4H2O", "space_group": "C2/c", "property": "spin–orbit splittings at the band edges", "method": {"name": "r²SCAN with spin–orbit coupling", "program": "dft", "known_error": "In our tests on 11 semiconductors with no atom heavier than tellurium, r²SCAN's split-off energies were typically 5% under the measured ones (in Carrier and Wei, arXiv:cond-mat/0403409), while its gaps are usually too narrow, and its spin splittings have had only one test against measurement (Sakano et al., arXiv:1205.3005)."}, "notes": ["The bands, and so the gap, were made self-consistent with spin–orbit coupling, with no atom moved.", "The crystal has an inversion, which with time reversal keeps every level twofold, so no band's spins are split.", "The remaining notes are on the crystal's structure and ground state.", "The gap in r²SCAN+rVV10 is typically 20 to 30% too narrow, by our tests."], "values": {"r²SCAN_gap_without_the_coupling_eV": 3.72, "r²SCAN_gap_with_the_coupling_eV": 3.72, "valence_top_at": "Γ", "conduction_bottom_at": "Γ", "valence_spin_splitting_meV": 0, "valence_spin_splitting_coefficient_α_eV_Å": 0, "conduction_spin_splitting_meV": 0, "conduction_spin_splitting_coefficient_α_eV_Å": 0}, "structure": {"cell": {"a": 13.602, "b": 7.716, "c": 10.789, "beta": 117.43}, "sites": [["Th", "4e", 0, 0.2486, 0.25], ["H", "8f", 0.0918, 0.5133, 0.1133], ["H", "8f", 0.1262, 0.4021, 0.7592], ["H", "8f", 0.165, 0.156, 0.8729], ["H", "8f", 0.2261, 0.2671, 0.1267], ["C", "8f", 0.0374, 0.0649, 0.9881], ["C", "8f", 0.232, 0.3077, 0.5442], ["O", "8f", 0.0647, 0.1988, 0.061], ["O", "8f", 0.0656, 0.0229, 0.8964], ["O", "8f", 0.0826, 0.499, 0.197], ["O", "8f", 0.1339, 0.3638, 0.4844], ["O", "8f", 0.1941, 0.2411, 0.8318], ["O", "8f", 0.198, 0.1633, 0.3332]], "relaxed_in": "r²SCAN+rVV10", "starting_structure": "a calculated one from the Materials Project"}, "ground_state": {"method": "r²SCAN+rVV10", "program": "dft", "energy_above_hull_meV_per_atom": 52, "magnetic_order": "none"}, "notes_on_the_results": {"notes": ["Without the coupling, neither edge is a threefold level that lies clear of the other bands, so no split-off energy is given."]}, "run_times": {"this_property": ["r²SCAN single point (50 atoms, 18 k-points): 17 s on 4 vCPUs (AMD EPYC).", "r²SCAN single point (50 atoms, 100 k-points): 16 s on 16 vCPUs (AMD EPYC).", "r²SCAN single point with band energies, 2 runs (50 atoms, 18 k-points): 16 s (bands at 24 k-points) and 21 s (bands at 61 k-points) on 16 vCPUs (AMD EPYC).", "r²SCAN+SOC single point with band energies (50 atoms, 18 k-points, with a search for the band edges over many further k-points): 21 s on 16 vCPUs (AMD EPYC).", "Together these used 21 vCPU-minutes."]}}